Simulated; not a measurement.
{"formula": "Ni6Zn5Al", "space_group": "P2/m", "property": "electric field gradients and quadrupole couplings", "method": {"name": "r²SCAN", "program": "our DFT code", "known_error": "In our tests on 74 crystals, 83 quadrupole couplings of various elements lay typically 10% from the measured ones, and within 25% four times in five, though small ones can be far off."}, "notes": ["The gradients are for atoms at rest. Vzz is the tensor's principal value of largest size. A coupling is the size of eQVzz/h, for the isotope's tabulated quadrupole moment Q (Stone, IAEA, INDC(NDS)-0833, 2021). A site's number counts its element's sites in the structure's order."], "caution": "Some of these results are doubtful; see the notes after them.", "values": {"sites": {"Ni1": {"Vzz_1e21_V_per_m2": 1.99, "asymmetry": 0.12, "isotope": "61Ni", "quadrupole_coupling_size_MHz": 7.79, "highest_NQR_line_MHz": 3.91}, "Ni2": {"Vzz_1e21_V_per_m2": 1.87, "asymmetry": 0.24, "isotope": "61Ni", "quadrupole_coupling_size_MHz": 7.32, "highest_NQR_line_MHz": 3.7}, "Zn1": {"Vzz_1e21_V_per_m2": -1.38, "asymmetry": 0.6, "isotope": "67Zn", "quadrupole_coupling_size_MHz": 4.09, "highest_NQR_line_MHz": 1.15}, "Zn2": {"Vzz_1e21_V_per_m2": -1.43, "asymmetry": 0.12, "isotope": "67Zn", "quadrupole_coupling_size_MHz": 4.21, "highest_NQR_line_MHz": 1.26}, "Zn3": {"Vzz_1e21_V_per_m2": -1.35, "asymmetry": 0.37, "isotope": "67Zn", "quadrupole_coupling_size_MHz": 3.98, "highest_NQR_line_MHz": 1.16}, "Al": {"Vzz_1e21_V_per_m2": -0.67, "asymmetry": 0.23, "Vzz_axis": "at 48° to its shortest bond (to Ni)", "isotope": "27Al", "quadrupole_coupling_size_MHz": 2.38, "highest_NQR_line_MHz": 0.706}}}, "structure": {"cell": {"a": 4.191, "b": 5.367, "c": 6.258, "beta": 98.76}, "sites": [["Ni", "2i", 0, 0.2524, 0], ["Ni", "4o", 0.3401, 0.2507, 0.6692], ["Zn", "1d", 0.5, 0, 0], ["Zn", "2m", 0.1617, 0, 0.3337], ["Zn", "2n", 0.1617, 0.5, 0.3358], ["Al", "1e", 0.5, 0.5, 0]], "relaxed_in": "r²SCAN", "starting_structure": "a calculated one from the Alexandria database"}, "ground_state": {"method": "r²SCAN", "program": "our DFT code", "energy_above_hull_meV_per_atom": 0, "magnetic_order": "none"}, "notes_on_the_results": {"notes": ["By Löwdin's projections, Al's p orbital along the axis of Vzz holds 1.01 electrons, and the two across it 0.99 each on average. These counts move charge from anions to cations, so they compare only between sites with like neighbours, and to about 0.03 electron. In our tests an imbalance of under 0.2 electron followed the gradient poorly.", "The gradient at Ni1 and Ni2 is less sure than the known error says. In our repeats of gradients over 0.3 × 10²¹ V/m² that passed our other checks, our DFT code's and VASP's sizes differed by over a quarter at 17 of 48 sites of Ni and 12 of 44 of Ir, against 4% of all others.", "At Ni1, Ni2, Zn1, Zn2 and Zn3, a coarser mesh of k-points may change the gradient by up to a quarter, or by 0.04 × 10²¹ V/m² where it is small."]}, "run_times": {"this_property": ["Our DFT code, r²SCAN single point with electric field gradients, 2 runs (12 atoms): 24 s (648 k-points) and 32 s (1,350 k-points) on 16 vCPUs (AMD EPYC).", "Our DFT code, r²SCAN single point (12 atoms, 648 k-points): 25 s on 16 vCPUs (AMD EPYC).", "Together these used 22 vCPU-minutes."]}}